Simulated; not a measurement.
{"film": "amorphous In–Ga–Zn oxide (In:Ga:Zn = 1:4:1)", "defect": "an oxygen vacancy", "method": "Plane-wave PAW DFT in VASP 6.6.1, with the potentials In_d, Ga_d_GW, Zn, O and H, at 450 eV, in a periodic amorphous cell of about 72 metal atoms, made self-consistent at the one k-point (¼, ¼, ¼). Each run begins with a rough one in PBEsol, which in a charged cell gives a BRMIX warning, as it starts from neutral atoms. Every run is a single point at a structure that r²SCAN relaxed in our DFT code, in a cell that a learned potential had quenched. A defect's structure is a minimum from a search about one site. It needn't be the lowest there, nor its charge the stable one. The cell has one defect for about 100 O, and a uniform background cancels any charge. Its O are matched to the perfect film's by the least movement, which also names any vacant site, and a distance from the defect is from the nearest of that site and its H. r²SCAN and LAK are meta-GGAs, and HSE06 is a screened hybrid. A quadrupole coupling, as NMR sees it, is C_Q = eQV_zz/h, where V_zz is the largest principal value in size of the electric field gradient at the nucleus, with the atoms at rest and no spin. η is that tensor's asymmetry, from 0 to 1, and near 1 the sign of C_Q means little. Q is 2.85783 for ²H, −25.58 for ¹⁷O, 772 for ¹¹⁵In, 107 for ⁷¹Ga and 122 for ⁶⁷Zn, in mb (Pyykkö, Mol. Phys. 116, 1328, 2018), the last good to 8%. The cores are frozen, so their polarisation is left out. The atoms described are any H, any hydroxyl's O, the nearest metal to any H on metal and, where electrons are trapped, the nearby metal or pair of metals whose spheres gain most s electrons in r²SCAN. Beside an H, those must also match the metals that hold the electrons in our DFT code. If that leaves no O or no metal, the most changed one is added, which is that within 4 Å whose 1s level the defect moves most, up or down. In, Ga and Zn count as bonded to O within 2.65, 2.35 and 2.5 Å, and to H within 2.45, 2.2 and 2.25, and H to O within 1.3.", "film's_making": "The film is modelled by 8 cubic, periodic and stoichiometric cells of 174 atoms, with no surface and no hydrogen of their own. A learned potential cooled each from a melt, at 10 K/ps from 1,900 to 700 K, at no pressure. r²SCAN relaxed the cells to zero pressure, though a cube keeps a shear stress of about 1 GPa, and aged them: it put a vacancy (neutral, and +2) or a proton at each O, or a hydride beside each metal atom, relaxed, undid that and relaxed again, and kept any form that was over 0.04 eV lower with no O–O or metal–metal bond. A wider search can still find lower ones. A sputtered or ALD film isn't made so, and its structure may differ.", "known_errors": "Against PySCF's r²SCAN with all electrons in 11 small molecules, the gradients at In, Ga and Zn were on average 10 to 12% too small with the usual potentials, and 2 to 4% with semicore ones, which free the next s and p shells. With either they were about 4% too small at O, and 3% too large at H. In four cells of amorphous InGaZnO₄, semicore potentials raised In's by 10%, Ga's by 9% and Zn's by 4%. No value here is corrected for that. In five defects' cells with the usual potentials, a cutoff of 600 eV or four k-points moved an element's in r²SCAN by under 1% on average. No larger cell was tried, and no second code has repeated a film.", "lab_check": "Against seven measured couplings of Zn, Ga and O in crystalline oxides and hydroxides, r²SCAN's median miss was 20%, which misses our bar of 15%, LAK's 20% and HSE06's 18%. r²SCAN's were 20 to 26% too small at three Ga, 43% at the one Zn, and up to 17% too large at three O. With semicore potentials, which we tried afterwards, its median miss was 18%. We found none at In or H, or in a film.", "series": "Quadrupole couplings: oxygen vacancies in amorphous In–Ga–Zn oxide (In:Ga:Zn = 1:4:1)", "cell": {"name": "cell 2, site 75", "atoms_with_no_defect": "In12 Ga48 Zn12 O102", "side_Å": 12.82, "film's_density_g/cm³": 5.53}, "charge": "0", "metals_about_the_vacant_site_in_the_perfect_film": "InGa2", "atoms_within_4_Å_of_the_defect_or_described_below,_by_their_numbers_in_this_cell,_xyz_in_Å": "the vacant site: 0.00 0.00 0.00; Ga 27: -0.96 -0.66 0.68; Ga 46: 1.38 -0.74 -0.11; O 101: -1.94 -0.32 -1.00; In 11: -0.10 1.35 -1.78; O 146: 1.60 0.08 -1.81; O 114: 1.03 2.42 -0.40; O 112: -2.20 0.45 1.48; O 148: 1.20 -2.58 -0.55; O 88: -1.11 -2.37 1.33; O 126: 2.92 0.27 0.41; In 6: -3.05 1.38 -0.20; Ga 55: 2.78 1.84 -0.69; O 124: -1.95 2.48 -1.65; Ga 54: -2.23 -0.84 -2.74; Ga 37: 0.28 -3.60 0.96; O 98: -1.29 0.63 -3.50; O 143: 1.28 -0.09 3.69; O 96: -1.29 3.17 1.98; In 9: 0.43 3.83 0.99", "nuclei": [{"nucleus": "¹⁷O of atom 148", "is": "the most changed O within 4 Å", "neighbours_(and_how_many_O_each_metal_has)": "Ga at 1.81 Å (4 O), Ga at 1.90 Å (3 O), Ga at 2.04 Å (5 O)", "from_the_defect_Å": 2.89, "in_the_perfect_film": "Ga at 1.82 Å (4 O), Ga at 1.84 Å (4 O), Ga at 2.11 Å (5 O)", "moved_from_there_Å": 0.06, "in_the_perfect_film_in_r²SCAN": {"C_Q_MHz": 5.99, "η": 0.31}, "C_Q_MHz": {"r²SCAN": 5.48, "LAK": 5.12, "HSE06": 5.68}, "η": {"r²SCAN": 0.36, "LAK": 0.34, "HSE06": 0.36}}, {"nucleus": "⁷¹Ga of atom 27", "is": "a metal with a share of the trapped electrons", "neighbours": "O at 1.84, 1.85 and 1.97 Å; nearest metal Ga at 2.46 Å", "from_the_defect_Å": 1.34, "in_the_perfect_film": "O at 1.79, 1.83, 1.83 and 1.87 Å; nearest metal In at 2.89 Å", "moved_from_there_Å": 0.6, "s_electrons_gained_in_r²SCAN": 0.09, "in_the_perfect_film_in_r²SCAN": {"C_Q_MHz": -15.3, "η": 0.91}, "C_Q_MHz": {"r²SCAN": 27.7, "LAK": 28.3, "HSE06": 28.8}, "η": {"r²SCAN": 0.5, "LAK": 0.55, "HSE06": 0.52}}, {"nucleus": "⁷¹Ga of atom 46", "is": "a metal with a share of the trapped electrons", "neighbours": "O at 1.90, 1.90 and 1.91 Å; nearest metal Ga at 2.46 Å", "from_the_defect_Å": 1.57, "in_the_perfect_film": "O at 1.84, 1.84, 1.86 and 1.89 Å; nearest metal Ga at 2.92 Å", "moved_from_there_Å": 0.31, "s_electrons_gained_in_r²SCAN": 0.09, "in_the_perfect_film_in_r²SCAN": {"C_Q_MHz": -17.6, "η": 0.84}, "C_Q_MHz": {"r²SCAN": 19.1, "LAK": 19.7, "HSE06": 19.9}, "η": {"r²SCAN": 0.88, "LAK": 0.92, "HSE06": 0.88}}], "other_atoms_within_4_Å": {"columns": "the atom (and its neighbours), its distance from the defect in Å, C_Q in MHz in the perfect film in r²SCAN, the same here in r²SCAN, LAK and HSE06, and η here in r²SCAN", "rows": ["O 101 (In2Ga2, was InGa2) 2.21 4.54 -3.72 -3.47 -3.82 0.73", "In 11 (6 O) 2.23 154 186 185 196 0.85", "O 146 (In2Ga, was In2Ga2) 2.42 2.04 3.99 3.75 4.17 0.79", "O 114 (In2Ga) 2.66 4.46 5.16 4.72 5.44 0.20", "O 112 (In2Ga) 2.69 5.28 5.21 4.75 5.49 0.38", "O 88 (InGa2) 2.94 5.00 4.34 3.96 4.57 0.17", "O 126 (Ga3) 2.96 5.55 5.97 5.59 6.19 0.28", "In 6 (5 O) 3.36 -202 238 232 251 0.62", "Ga 55 (4 O, was 5 O) 3.40 11.8 13.9 14.0 14.4 0.41", "O 124 (In2GaZn) 3.56 -3.52 -3.16 -3.05 -3.31 0.85", "Ga 54 (4 O) 3.63 13.4 13.4 13.4 13.9 0.57", "Ga 37 (5 O) 3.74 -14.4 -9.9 -10.0 -10.2 0.63", "O 98 (In2Ga2) 3.78 1.68 2.10 2.08 2.09 0.65", "O 143 (Ga2Zn) 3.91 3.95 3.85 3.62 3.94 0.95", "O 96 (In2Ga) 3.96 4.70 4.55 4.19 4.86 0.83", "In 9 (6 O) 3.98 -147 -140 -139 -148 0.41"]}, "run_times": ["r²SCAN ground state, with core levels and field gradients, in VASP, 2 runs (173 to 174 atoms): 431 to 726 s each on 16 vCPUs (AMD EPYC).", "LAK ground state, with core levels and field gradients, in VASP (173 atoms): 1,060 s on 16 vCPUs (AMD EPYC).", "HSE06 ground state, with core levels and field gradients, in VASP (173 atoms): 3,405 s on 16 vCPUs (AMD EPYC)."]}